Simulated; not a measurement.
{"formula": "KCuUS4", "space_group": "P-1", "property": "effective masses", "method": {"name": "r²SCAN without spin–orbit coupling or phonons, as the bare bands' conductivity masses, averaged over each edge's carriers at 300 K", "program": "The DFT code and BoltzTraP2 26.3.1"}, "notes": ["A carrier's mass is the harmonic mean over directions.", "The distance to the next band is the least at one k-point, among the states within 0.1 eV of the edge.", "A density-of-states mass is that of one band with both spins which would hold as many carriers.", "The moments are held in their order, which a real crystal may have lost at 300 K. Another order, even of nearly the same energy, can halve or double a heavy mass.", "Values are capped at 50 mₑ. A heavier mass is only rough, and the interpolation's noise can make it far too light.", "In reality an actinide's 5f bands are much changed by spin–orbit coupling and by correlation, which are left out, so the figures for any edge that is made of them are only a rough guide.", "Coordinates of k are in the reciprocal axes of the conventional cell.", "The remaining notes are on the crystal's structure and ground state.", "A partly filled 5f shell has several states in r²SCAN, and a calculation can end in one that is up to 0.1 eV per atom above the lowest, with another gap and another ranking of the magnetic orders. An order of the 5f electrons can distort a crystal far more here than it really does: in our tests it strained a cubic one by 3.5%.", "The ground state's moments on uranium are the spins alone, without the orbital moments that spin–orbit coupling brings. The real moments on uranium, and their order, may be quite different, or they may vanish.", "r²SCAN puts the filled 5f levels of uranium too high and the empty ones too low, so the real gap may be much wider than r²SCAN's.", "With spin–orbit coupling a gap in r²SCAN is usually too narrow, so it needn't be nearer the real one than the gap without.", "r²SCAN can choose the wrong magnetic order, or give one to a crystal that really has none."], "caution": "Some of these results are doubtful; see the notes after them.", "values": {"electron_mass_mₑ": 8.7, "electron_masses_by_direction_mₑ": {"at 13° from the normal to the ab plane": 4.7, "at 12° from a": 7.6, "normal to the ac plane": "over 50"}, "electron_density_of_states_mass_mₑ": 8.1, "effective_density_of_conduction_states_at_300_K_per_cm3": 5.7e+20, "conduction_bottom_at": "zone-boundary point k = (0.5, 0, 0.5)", "distance_to_the_next_conduction_band_of_its_spin_eV": 0.02, "distance_to_the_conduction_bottom_of_the_other_spin_eV": 0.01, "hole_mass_mₑ": 7.8, "hole_masses_by_direction_mₑ": {"at 10° from the normal to the ab plane": 4.1, "at 14° from a": 9.0, "at 16° from the normal to the ac plane": 32}, "hole_density_of_states_mass_mₑ": 7.6, "effective_density_of_valence_states_at_300_K_per_cm3": 5.3e+20, "valence_top_at": "zone-boundary point k = (0.5, 0.5, 0)", "distance_to_the_next_valence_band_of_its_spin_eV": 0.0, "distance_to_the_valence_top_of_the_other_spin_eV": 0.01}, "structure": {"cell": {"a": 6.692, "b": 8.87, "c": 11.746, "alpha": 89.86, "beta": 84.03, "gamma": 70.47}, "sites": [["K", "2i", 0.2203, 0.0593, 0.1303], ["K", "2i", 0.2484, 0.042, 0.6127], ["Cu", "2i", 0.2019, 0.3543, 0.3717], ["Cu", "2i", 0.303, 0.3094, 0.8847], ["U", "2i", 0.1894, 0.5802, 0.1255], ["U", "2i", 0.2925, 0.5364, 0.6602], ["S", "2i", 0.0015, 0.3985, 0.6593], ["S", "2i", 0.0016, 0.7988, 0.6208], ["S", "2i", 0.0952, 0.5734, 0.8856], ["S", "2i", 0.1014, 0.1498, 0.8817], ["S", "2i", 0.4162, 0.7165, 0.246], ["S", "2i", 0.4659, 0.3234, 0.4782], ["S", "2i", 0.4782, 0.7053, 0.9736], ["S", "2i", 0.479, 0.3031, 0.2115]], "relaxed_in": "r²SCAN", "starting_structure": "a calculated one from the Alexandria database"}, "ground_state": {"method": "r²SCAN", "program": "dft", "energy_above_hull_meV_per_atom": 45, "magnetic_order": "ferrimagnetic", "kind_of_order_is_decided_in_this_method": false}, "notes_on_the_results": {"notes": ["Electrons, whose edge lies at the zone-boundary point k = (0.5, 0, 0.5): 4.73 mₑ at 13° from the normal to the ab plane, 7.57 at 12° from a and 350 normal to the ac plane, with a harmonic mean of 8.66. Their density-of-states mass, that of one band with both spins which would hold as many carriers as all their valleys do, is 8.06 mₑ. At the edge's own wavevector, the next band of its spin lies 0.18 eV higher. Among the states within 0.1 eV of the edge, that vertical distance falls to about 0.02 eV. The other spin's edge lies about 0.01 eV higher.", "The gap of these bands, 0.61 eV, is well under HSE06's, 1.46, so their edges may be other states than the real ones, or have other shapes.", "The remaining notes are on the crystal's structure and ground state.", "The crystal's relaxation began in space group P2_1/m with 14 atoms in the primitive cell, and didn't keep that symmetry.", "The magnetic order is undecided, since a start with parallel spins from this structure ends lower. Its opposed U moments are equal, as in an antiferromagnet, and it counts as ferrimagnetic only because no symmetry relates their sites.", "Against the structure on which the magnetic orders were first compared, the lowest one's relaxation strains the crystal by up to 5.8% and shifts atoms by up to 0.53 Å.", "Relaxed from the crystal's structure, a start with parallel spins ends as low or lower, so the magnetic order is in doubt.", "The ground state's band edges weren't searched for again with spin–orbit coupling, so its gap with that may be too wide."], "on_the_method": {"known_error": "We have no test on magnets or on bands as narrow as its electrons' and holes', whose masses depend strongly on the functional, and whose real carriers often hop as small polarons."}}, "run_times": {"this_property": ["r²SCAN single point with band energies, 7 runs (28 atoms, 72 k-points, spin-polarised): from 2.5 min to 5.0 min (both of those: bands at 160 k-points) on 16 vCPUs (Intel Xeon), summing to 26 min.", "BoltzTraP2, band interpolation and Boltzmann transport (28 atoms, 26 bands, 569 irreducible k-points): 8 s on 4 vCPUs (Intel Xeon).", "Together these used 6.9 vCPU-hours."]}}